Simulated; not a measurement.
{"formula": "Mg2HgCdSe4", "space_group": "I-42m", "property": "spin–orbit splittings at the band edges", "method": {"name": "r²SCAN with spin–orbit coupling", "program": "dft", "known_error": "In our tests on 11 semiconductors with no atom heavier than tellurium, r²SCAN's split-off energies were typically 5% under the measured ones (in Carrier and Wei, arXiv:cond-mat/0403409), while its gaps are usually too narrow, and its spin splittings have had only one test against measurement (Sakano et al., arXiv:1205.3005)."}, "notes": ["The bands, and so the gap, were made self-consistent with spin–orbit coupling, with no atom moved.", "The remaining notes are on the crystal's structure and ground state.", "The gap in r²SCAN+rVV10 is typically 20 to 30% too narrow, by our tests.", "With spin–orbit coupling a gap in r²SCAN+rVV10 is usually too narrow, so it needn't be nearer the real one than the gap without."], "structure": {"cell": {"a": 6.044, "c": 11.96}, "sites": [["Mg", "4d", 0, 0.5, 0.25], ["Hg", "2a", 0, 0, 0], ["Cd", "2b", 0, 0, 0.5], ["Se", "8i", 0.2481, 0.2481, 0.3685]], "relaxed_in": "r²SCAN+rVV10", "starting_structure": "a calculated one from the Alexandria database"}, "values": {"r²SCAN_gap_without_the_coupling_eV": 1.55, "r²SCAN_gap_with_the_coupling_eV": 1.44, "valence_top_at": "Γ", "conduction_bottom_at": "Γ", "valence_split_off_energy_eV": 0.34, "valence_spin_splitting_meV": 1, "valence_spin_splitting_coefficient_α_eV_Å": 0.1, "conduction_spin_splitting_meV": 0, "conduction_spin_splitting_coefficient_α_eV_Å": "under 0.05"}, "ground_state": {"method": "r²SCAN+rVV10", "program": "dft", "energy_above_hull_meV_per_atom": 26, "magnetic_order": "none"}, "notes_on_the_results": {"notes": ["Without the coupling, the valence edge at Γ has three levels within 158 meV. With it, the second pair of levels there lies 75 meV lower than the first, and the third 402 meV lower. That fits one threefold level which the crystal field has split, with a split-off energy of 336 meV, though the levels' orbitals weren't examined.", "Without the coupling, the conduction edge isn't a threefold level that lies clear of the other bands, so it gets no split-off energy.", "Spins at the valence edge: the band's two branches lie within 1 meV of each other. Near Γ they part by 2αk, with a linear coefficient α of 0.10 eV Å across [0 0 1] and next to nothing along it. The two branches carry next to no spin.", "Spins at the conduction edge: the band's two branches lie within 1 meV of each other. Near Γ they have no splitting that is linear in k, or one with a coefficient under 0.05 eV Å."]}, "run_times": {"this_property": ["r²SCAN single point, 2 runs (8 atoms): 10 s (75 k-points) and 15 s (200 k-points) on 4 vCPUs (Intel Xeon).", "r²SCAN single point with band energies, 2 runs (8 atoms, 75 k-points): 10 s (bands at 3 k-points) and 22 s (bands at 49 k-points) on 4 vCPUs (Intel Xeon).", "r²SCAN+SOC single point with band energies (8 atoms, 75 k-points, with a search for the band edges): 44 s on 16 vCPUs (AMD EPYC).", "Together these used 16 vCPU-minutes."]}}